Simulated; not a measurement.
{"fragment": "Al(C2H5)Br2", "formula": "AlC2H5Br2", "face": "γ-TiAl(110)", "about": "Part of a network of reactions for the thermal atomic layer deposition of TiAl on itself. The slab was cut from the crystal at rev-vdW-DF2's lattice (a = 2.808, c = 4.064 Å), and is 8.4 Å thick, with its lowest 57% of atoms held and Al outermost. Its indices are those of the usual four-atom cell, whose a is √2 times that one. In rev-vdW-DF2 it had the lowest surface energy, by only 1 to 3%, of 8 endings of 5 low-index faces that aren't polar, each in its smallest cell, at chemical potentials midway between those of the film's equilibria with its two neighbouring solids. In rev-vdW-DF2's tests of this slab with Cl, CO and an adatom, a finer k-mesh than the energies' moved an energy of adsorption by up to 0.02 eV (1.3%), a wider cell (where the site was the same) by 0.02 eV (1.4%), and more held layers by 0.09 eV (6.0%), where the percentages are of those energies' mean size. The film is taken to be this form of the crystal, though it may grow in another, or be amorphous. The clean slab has no moment in rev-vdW-DF2, but r²SCAN+rVV10 has a magnetic state that is 5 meV an atom lower, which isn't used.", "method": "Plane-wave PAW DFT. rev-vdW-DF2 made the structures and vibrations, from starts that learned potentials proposed, and r²SCAN+rVV10, optB88-vdW and RPBE are single points on those structures. optB88-vdW is close kin to rev-vdW-DF2, so their agreement shows little, and RPBE has no dispersion, so it binds large fragments too weakly. A star marks what is adsorbed. Each fragment is alone in its cell on a clean face, where a film that grows is crowded and rough. Energies are electronic, with no zero-point energy unless they say so. The slab is Al48Ti36, with its lowest 48 atoms held, in a cell of 1.37 nm² by 27.5 Å, with a dipole correction. Its k-mesh is 2×2 shifted for structures and 3×3 for energies, which are extrapolated from a Gaussian smearing of 0.2 eV. Each energy had a search for lower electronic states. rev-vdW-DF2's also tested for a magnet, and the other methods have spin only where it found one. Free molecules and solids were relaxed in rev-vdW-DF2 too, in cells and meshes of their own, and each method has one cutoff for them and the slab. Atoms count as bonded within 1.22 times the sum of their covalent radii plus 0.1 Å, and hollows of different stacking aren't told apart. Wavenumbers are with the slab held still, so by the reduced mass the stretch of a bond to one of its atoms is too low, by up to about half where that atom is much the lighter.", "search": "The learned potential PET-MAD relaxed 112 starts, which were made by docking it at random sites. It then tried 96 changes to the lowest. Another learned potential relaxed 144 more starts. DFT relaxed 5 of the proposed structures.", "known_errors": ["Against 9 binding energies of H, O and small molecules on Ru, Rh and Ir, derived from measurements, the mean absolute error was 0.33 eV (29% of the mean size) in rev-vdW-DF2, 0.49 (43%) in r²SCAN+rVV10, 0.33 (29%) in optB88-vdW and 0.29 (25%) in RPBE. In rev-vdW-DF2, all of them were too strong. RPBE's error is mostly that of NH₃ and two alkanes, which it binds too weakly or not at all. In rev-vdW-DF2, 7 differences between them of over 0.2 eV (0.61 on average) were 25% off, and 100% had the right sign. So rev-vdW-DF2 missed our pass mark (0.2 eV and 25%, with differences under 50% off and 85% right in sign). Trends between faces are barely tested. No measured case had a halogen, a precursor or a large ligand, or was on Mo or a compound.", "In all 26 whole reactions that were checked against tabulated enthalpies (of metal halides, carbonyls and RuO₄), all four methods put the way from the gaseous precursor to the film too far uphill, by a mean 1.6 to 1.9 eV a molecule (47% to 57% of the mean size). Their spread doesn't show this error, and how it's shared among the steps is unknown.", "A random 75 early fragments were searched again, about three times as hard and from another seed. In rev-vdW-DF2 that found a state over 0.1 eV lower (3% of a mean formation energy) in 6 of them, by at most 0.8 eV. The larger ones among them had had about 50 to 65 starts on PET-MAD, where later ones have 112."], "first_starts_that_became_something_else_on_PET-MAD": {"Al(C2H5)Br* + Br*": 1}, "adsorption_energy_eV": {"reaction": "Al(C2H5)Br2(g) → Al(C2H5)Br2*", "rev-vdW-DF2": -1.87, "r²SCAN+rVV10": -1.99, "optB88-vdW": -1.88, "RPBE": -0.93, "range": "1.06 eV, 64% of their mean size (0.12 eV without RPBE)", "signs": "agree"}, "formation_energy_eV": {"reaction": "Al(solid) + 2 HBr(g) + 2 CH4(g) → Al(C2H5)Br2* + 2.5 H2(g)", "rev-vdW-DF2": -2.61, "r²SCAN+rVV10": -2.66, "optB88-vdW": -2.87, "RPBE": -1.43, "range": "1.44 eV, 60% of their mean size (0.26 eV without RPBE)", "signs": "agree"}, "desorption": {"about": "Whole, by detailed balance with an ideal gas, assuming that every collision sticks with no barrier, on 15 sites a nm². It may react sooner. The adsorbate's atoms vibrate harmonically on a rigid slab, with imaginary modes and those under 50 cm⁻¹ raised to that, which understates the entropy of what is loosely bound.", "°C": [200, 300, 400], "rev-vdW-DF2_zero_point_change_on_adsorbing_eV": -0.01, "free_energy_of_adsorption_at_10_Pa_eV": {"rev-vdW-DF2": [-0.49, -0.21, 0.06], "r²SCAN+rVV10": [-0.61, -0.34, -0.06], "optB88-vdW": [-0.5, -0.22, 0.05], "RPBE": [0.45, 0.73, 1.0]}, "log10_rate_constant_per_s": {"rev-vdW-DF2": [-1.5, 1.8, 4.1], "r²SCAN+rVV10": [-2.8, 0.7, 3.2], "optB88-vdW": [-1.6, 1.8, 4.1], "RPBE": [8.6, 10.1, 11.2], "range": [11.4, 9.4, 8.0], "range_without_RPBE": [1.3, 1.1, 0.9]}}, "in_rev-vdW-DF2": {"bonded": "Al to 4 Al and 1 Ti; Br to 1 Al (×2)", "bonds_to_the_slab_Å": {"Al1–Ti(s)": [2.79], "Al1–Al(s)": [2.91, 2.94, 2.98, 3.02], "Br2–Al(s)": [2.5], "Br3–Al(s)": [2.48]}, "own_bonds_Å": {"Al1–Br2": 2.62, "Al1–Br3": 2.66, "Al1–C4": 2.0, "C4–C7": 1.53}, "bader_charge_e": -1.08, "bader_charges_e": {"Al1": 1.25, "Br2": -0.82, "Br3": -0.81, "C4": -0.63, "C7": 0.02}, "work_function_eV": {"clean": 4.29, "with_it": 4.67}, "d_band_centre_of_the_bonded_atoms_when_clean_eV": 1.13, "largest_move_of_a_slab_atom_Å": 0.19, "wavenumbers_cm-1": "30 39 47 66 75 101 114 127 136 154 193 203 240 275 554 598 899 931 995 1156 1210 1349 1381 1431 1446 2896 2897 2939 2958 2963", "structure_Å": "Al1 0.00 0.00 1.60; Br2 1.97 -1.36 2.66; Br3 -1.87 -1.59 2.62; C4 -0.22 1.32 3.08; H5 -1.26 1.71 3.03; H6 -0.19 0.70 4.00; C7 0.78 2.46 3.19; H8 0.69 3.15 2.32; H9 0.62 3.07 4.09; H10 1.82 2.10 3.22; Ti(s) 0.03 -0.01 -1.19; Al(s) 2.14 -1.42 0.17; Al(s) -2.09 -1.42 0.15; Al(s) 2.12 1.41 -0.03; Al(s) -2.06 1.41 -0.03"}, "run_times": ["a search for a fragment's poses with the learned potential PET-MAD (94 atoms): 723 s on 16 vCPUs (Intel Xeon).", "relaxations with a learned potential, and not DFT (94 atoms): 22 s on one shared H100.", "rev-vdW-DF2 relaxation of a slab, 6 runs (84 to 94 atoms): 24 to 707 s each on 16 vCPUs (AMD EPYC, Intel Xeon).", "rev-vdW-DF2 single point on a slab, with a search for lower electronic states, 3 runs (84 to 94 atoms): 22 to 491 s each on 16 vCPUs (AMD EPYC, Intel Xeon).", "r²SCAN+rVV10 single point on a slab, with a search for lower electronic states, 2 runs (84 to 94 atoms): 122 to 269 s each on 16 vCPUs (AMD EPYC, Intel Xeon).", "optB88-vdW single point on a slab, with a search for lower electronic states, 2 runs (84 to 94 atoms): 37 to 57 s each on 16 vCPUs (AMD EPYC).", "RPBE single point on a slab, with a search for lower electronic states, 2 runs (84 to 94 atoms): 27 to 193 s each on 16 vCPUs (AMD EPYC, Intel Xeon).", "rev-vdW-DF2 force constants of an adsorbate by finite differences in the DFT code, 2 runs (94 atoms): 392 to 406 s each on 16 vCPUs (AMD EPYC)."]}